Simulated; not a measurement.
{"material": "amorphous SiO₂/largely crystalline HfO₂ with an oxide layer of 75% Sc and 25% Mo", "family": "dipole layers between amorphous silica and largely crystalline hafnia", "design": {"dopant": "Sc", "codopant": "Mo", "share": 25}, "added_cations_1e14_per_cm2": {"Mo": 1.81, "Sc": 5.44}, "method": "Learned potentials made this structure. NEP89 quenched the two films, and PET-MAD relaxed them, and then, with every mass set to 25 u, melted the middle of the stack at 5000 K, held it at 3200 K for 4.5 ps, cooled it to 1400 K in 9 ps and then to 100 K, and relaxed it. r²SCAN at 500 eV (PAW, Γ point, dipole correction) then relaxed it for up to 12 steps, towards 0.12 eV/Å. Atoms tagged 0 stayed where the potentials put them, and those tagged 2 moved as one body. The undoped stacks' and crystalline oxides' values were calculated beforehand in the DFT code, with the same PAW files. A threshold shift is the vacuum step of a blank, which is the same stack with a layer of HfO₂, less this stack's.", "check_against_measurements": "This method missed its check: for six elements, differences between mean shifts were 0.32 V off, where 0.25 was allowed and predicting no change gives 0.44. That supports a large change's direction, and not its size. The other quantities are unchecked. No measured shift was compared for Mo. Measured with Sc alone, in other stacks: −0.05 V for a whole film of its oxide, with fixed charge taken out (Adachi et al., ECS Transactions 11(4), 157, 2007).", "limits": "There is no silicon channel, gate metal or fixed charge, and the layer was put at the interface by hand. The potentials have no explicit long-range electrostatics. PET-MAD's energies favour large dipoles more than r²SCAN's do, so it probably exaggerates differences between layers. The slab's free faces can set its gap. The melt's height is fixed by an assumed volume for each oxide, which the added thickness mostly repeats.", "note": "This is one small glass. Its step scatters from glass to glass by 0.6 to 1.2 V, depending on the layer, so only the mean of many is a prediction. A state's shares are as the DFT code divides it among the atoms, and another division would give other shares.", "zero_of_the_shifts": "The blank only adds HfO₂ to HfO₂, which should shift nothing, yet its vacuum step lies 0.26 ± 0.05 V from that of the stack with no layer, for an unknown cause. So the zero of these shifts is unsure by about that much, and those from the blank were mostly more negative than the measured ones. This layer's mean shift is negative from the blank and positive from the stack with no layer, so the calculation doesn't show which way it moves a threshold.", "threshold_shift_of_all_cells_V": {"mean": -0.052, "standard_error": 0.078, "cells": 125, "mean_from_the_stack_with_no_layer": 0.204}, "r2SCAN": {"vacuum_step_hafnia_less_silica_eV": -2.107, "slab_gap_eV": 2.892, "highest_filled_state_shares": {"Si": 0.03, "O": 0.95, "Hf": 0.0, "Sc": 0.01, "Mo": 0.01}, "lowest_empty_state_shares": {"Si": 0.01, "O": 0.37, "Hf": 0.01, "Sc": 0.06, "Mo": 0.56}, "threshold_shift_V": 0.132, "largest_force_left_eV_per_angstrom": 0.082, "dopants": {"Mo": {"effective_coordination_number": 4.22, "oxygen_bond_angstrom": 1.82, "share_of_its_oxygens_on_Si": 0.1, "share_of_its_oxygens_on_Hf": 0.3}, "Sc": {"effective_coordination_number": 4.79, "oxygen_bond_angstrom": 2.08, "share_of_its_oxygens_on_Si": 0.25, "share_of_its_oxygens_on_Hf": 0.54}}, "Si_O_Si_bridges": 44, "oxygens_on_one_Si": 8, "O_O_bonds": 0}, "structure_from_the_learned_potentials": {"cell_angstrom": [10.5, 10.5, 29.0], "elements": "Si Si O O O Si O Si Si O O Si O O Si O O O O O O Si O O Si Si Si Si O O O Si O O O O Si O Si O O O O O Si O O O Si O O Si O Si O O Si O O O Si O Si O O O O O Si O Si O O O O Hf O Hf O Hf O O Hf O Hf Hf O O Hf O O O Hf O Hf O Hf O O O Hf O Hf O Hf Hf O Hf O O O O O O O O O O O O Hf O O O O Hf Hf O O Hf O O O Hf Hf Hf O Hf O O Hf O O O Sc O O O O Sc Sc O O O Sc O O Mo O O O O Sc Mo Sc O O", "tags": "01101100010001111011011010111101100111011111110010010011101000001100010021211111222212222112121221111122111221211121212122121212122221222111221111111111111111111111111", "positions_angstrom": [[5.265, 9.789, 6.113], [7.611, 5.703, 9.128], [1.0, 3.013, 13.949], [4.364, 3.748, 6.518], [8.569, 4.977, 10.187], [1.146, 1.479, 13.353], [2.082, 4.79, 7.169], [4.171, 7.804, 8.127], [0.012, 1.104, 6.84], [2.329, 9.293, 11.388], [4.382, 6.175, 7.846], [0.307, 8.926, 5.849], [2.952, 1.602, 7.323], [9.064, 3.426, 13.094], [8.351, 7.613, 10.901], [7.556, 6.465, 14.341], [6.132, 5.738, 12.292], [5.263, 8.869, 7.491], [9.343, 2.525, 10.585], [7.664, 1.14, 12.352], [6.665, 4.502, 8.639], [2.8, 7.8, 11.022], [1.759, 2.924, 9.06], [0.81, 10.486, 5.952], [8.977, 2.043, 12.142], [8.231, 9.89, 6.086], [0.373, 6.007, 11.854], [6.717, 7.021, 13.116], [4.883, 0.611, 14.155], [2.426, 1.257, 12.367], [0.596, 0.721, 8.338], [3.961, 7.677, 13.726], [10.265, 1.138, 12.592], [3.448, 6.298, 5.478], [4.139, 8.991, 5.187], [7.46, 8.229, 12.155], [3.151, 0.202, 11.338], [6.555, 3.247, 10.984], [2.056, 1.378, 8.656], [1.472, 6.869, 11.032], [9.183, 8.353, 9.705], [2.223, 4.88, 16.783], [7.095, 6.911, 10.091], [5.022, 3.552, 13.228], [9.828, 4.0, 10.122], [4.723, 10.484, 11.575], [1.498, 8.148, 5.058], [10.365, 4.466, 8.645], [10.278, 4.11, 13.97], [6.758, 9.815, 5.427], [2.825, 8.132, 7.268], [5.73, 3.53, 9.572], [8.307, 6.558, 7.938], [2.994, 7.885, 5.661], [3.757, 7.881, 9.693], [2.906, 0.681, 9.798], [5.541, 4.252, 11.886], [8.932, 0.849, 6.477], [9.476, 6.819, 11.747], [9.318, 9.075, 5.16], [3.603, 5.219, 6.738], [0.397, 2.699, 6.73], [4.455, 2.186, 7.125], [5.073, 0.924, 6.288], [4.59, 4.356, 10.479], [0.409, 4.539, 11.18], [5.297, 2.321, 8.524], [10.45, 8.149, 7.267], [1.056, 3.74, 7.839], [3.633, 7.151, 12.248], [9.045, 8.014, 8.097], [8.076, 9.159, 7.519], [2.17, 5.673, 23.882], [3.946, 9.856, 18.569], [9.166, 5.672, 23.879], [9.344, 8.572, 18.191], [7.345, 9.788, 17.953], [3.947, 6.166, 19.877], [9.071, 7.09, 19.745], [7.399, 0.554, 19.808], [9.159, 2.863, 23.938], [2.165, 0.422, 23.888], [0.417, 1.714, 23.516], [0.421, 0.46, 21.933], [9.181, 3.244, 18.685], [9.172, 9.552, 22.419], [9.171, 0.424, 23.89], [0.416, 3.187, 22.13], [3.918, 6.962, 23.515], [7.536, 2.079, 18.313], [5.947, 6.861, 16.895], [5.667, 8.112, 23.942], [7.414, 5.884, 19.855], [5.663, 0.422, 23.875], [2.226, 8.75, 18.586], [7.426, 0.455, 21.932], [2.169, 4.3, 22.411], [9.134, 4.547, 20.307], [2.1, 4.643, 20.147], [3.919, 2.312, 18.291], [5.736, 3.31, 18.494], [2.184, 7.204, 20.113], [9.163, 4.298, 22.413], [7.404, 5.709, 21.933], [0.424, 6.092, 19.848], [3.956, 0.848, 19.854], [2.153, 1.941, 19.996], [5.661, 4.302, 22.415], [2.17, 2.864, 23.939], [9.406, 9.63, 16.465], [2.168, 8.114, 23.941], [0.465, 9.952, 18.381], [2.108, 9.887, 20.315], [5.72, 1.868, 19.984], [7.422, 8.433, 22.13], [9.254, 1.866, 20.121], [5.663, 5.67, 23.893], [9.077, 9.776, 20.126], [3.906, 0.453, 21.927], [2.196, 9.66, 16.61], [5.669, 9.544, 22.412], [5.66, 2.862, 23.939], [0.654, 7.389, 18.108], [3.919, 8.429, 22.122], [5.802, 9.833, 20.269], [3.913, 1.713, 23.509], [2.232, 3.492, 18.445], [3.915, 3.177, 22.114], [5.784, 7.115, 19.688], [7.417, 6.962, 23.517], [0.421, 8.433, 22.12], [0.422, 5.71, 21.928], [7.41, 3.182, 22.12], [0.484, 0.808, 19.881], [0.421, 6.966, 23.511], [2.17, 9.55, 22.413], [3.922, 5.706, 21.931], [4.18, 5.774, 16.585], [4.797, 9.548, 16.27], [3.364, 1.612, 15.828], [7.413, 1.716, 23.511], [9.173, 8.112, 23.942], [5.802, 4.528, 20.259], [0.463, 2.168, 18.059], [0.42, 0.428, 16.416], [7.53, 4.651, 18.198], [5.553, 8.071, 13.641], [9.094, 1.549, 15.956], [3.7, 6.555, 14.84], [7.518, 5.844, 16.177], [0.346, 5.803, 16.603], [3.16, 9.047, 14.054], [0.168, 4.746, 18.314], [4.099, 4.766, 18.483], [6.244, 10.336, 12.808], [0.442, 5.562, 13.441], [6.352, 1.532, 16.154], [7.743, 0.415, 16.197], [3.672, 7.31, 18.037], [8.946, 6.911, 16.994], [5.394, 4.129, 16.33], [1.34, 0.506, 14.64], [4.954, 2.537, 14.911], [3.521, 10.352, 15.388], [5.483, 8.572, 18.135], [7.391, 10.081, 14.739], [9.763, 4.557, 15.473]]}, "structure_after_r2SCAN": {"cell_angstrom": [10.5, 10.5, 29.0], "elements": "Si Si O O O Si O Si Si O O Si O O Si O O O O O O Si O O Si Si Si Si O O O Si O O O O Si O Si O O O O O Si O O O Si O O Si O Si O O Si O O O Si O Si O O O O O Si O Si O O O O Hf O Hf O Hf O O Hf O Hf Hf O O Hf O O O Hf O Hf O Hf O O O Hf O Hf O Hf Hf O Hf O O O O O O O O O O O O Hf O O O O Hf Hf O O Hf O O O Hf Hf Hf O Hf O O Hf O O O Sc O O O O Sc Sc O O O Sc O O Mo O O O O Sc Mo Sc O O", "tags": "01101100010001111011011010111101100111011111110010010011101000001100010021211111222212222112121221111122111221211121212122121212122221222111221111111111111111111111111", "positions_angstrom": [[5.265, 9.789, 6.113], [7.641, 5.68, 9.132], [1.302, 3.065, 13.893], [4.364, 3.748, 6.518], [8.586, 4.937, 10.202], [1.482, 1.533, 13.301], [2.082, 4.79, 7.169], [4.171, 7.804, 8.127], [0.012, 1.104, 6.84], [2.533, 9.34, 11.456], [4.382, 6.175, 7.846], [0.307, 8.926, 5.849], [2.952, 1.602, 7.323], [9.312, 3.394, 13.137], [8.459, 7.594, 10.87], [7.913, 6.416, 14.231], [6.331, 5.694, 12.292], [5.263, 8.869, 7.491], [9.52, 2.529, 10.608], [7.943, 1.133, 12.349], [6.665, 4.502, 8.639], [2.943, 7.839, 11.063], [1.764, 2.924, 9.061], [0.81, 10.486, 5.952], [9.259, 2.024, 12.161], [8.231, 9.89, 6.086], [0.5, 6.04, 11.85], [6.956, 6.967, 13.097], [5.299, 0.592, 14.045], [2.738, 1.352, 12.288], [0.596, 0.721, 8.338], [4.206, 7.648, 13.71], [10.586, 1.16, 12.569], [3.448, 6.298, 5.478], [4.139, 8.991, 5.187], [7.613, 8.234, 12.133], [3.372, 0.231, 11.273], [6.618, 3.178, 10.951], [2.056, 1.378, 8.656], [1.598, 6.942, 11.098], [9.247, 8.365, 9.686], [2.733, 4.817, 16.696], [7.172, 6.902, 10.106], [5.198, 3.557, 13.238], [9.894, 4.024, 10.135], [4.95, 10.484, 11.463], [1.498, 8.148, 5.058], [10.365, 4.466, 8.645], [10.541, 4.1, 13.962], [6.758, 9.815, 5.427], [2.825, 8.132, 7.268], [5.76, 3.509, 9.572], [8.307, 6.558, 7.938], [2.994, 7.885, 5.661], [3.822, 7.906, 9.695], [2.965, 0.668, 9.754], [5.678, 4.233, 11.874], [8.932, 0.849, 6.477], [9.585, 6.806, 11.715], [9.318, 9.075, 5.16], [3.603, 5.219, 6.738], [0.397, 2.699, 6.73], [4.455, 2.186, 7.125], [5.073, 0.924, 6.288], [4.676, 4.371, 10.515], [0.511, 4.597, 11.139], [5.297, 2.321, 8.524], [10.45, 8.149, 7.267], [1.056, 3.74, 7.839], [3.83, 7.156, 12.232], [9.045, 8.014, 8.097], [8.076, 9.159, 7.519], [2.742, 5.7, 23.756], [4.511, 9.817, 18.456], [9.737, 5.7, 23.753], [9.884, 8.565, 18.062], [7.862, 9.762, 17.813], [4.486, 6.172, 19.744], [9.623, 7.088, 19.606], [7.946, 0.558, 19.677], [9.731, 2.89, 23.812], [2.736, 0.449, 23.762], [0.988, 1.741, 23.39], [0.992, 0.488, 21.807], [9.726, 3.253, 18.556], [9.744, 9.579, 22.293], [9.742, 0.451, 23.764], [0.988, 3.214, 22.004], [4.49, 6.99, 23.388], [8.087, 2.092, 18.186], [6.447, 6.814, 16.737], [6.239, 8.14, 23.816], [7.962, 5.894, 19.735], [6.235, 0.449, 23.749], [2.766, 8.753, 18.457], [7.997, 0.482, 21.806], [2.74, 4.327, 22.285], [9.687, 4.557, 20.187], [2.668, 4.658, 20.02], [4.483, 2.303, 18.187], [6.296, 3.31, 18.375], [2.728, 7.218, 19.998], [9.735, 4.325, 22.287], [7.975, 5.736, 21.806], [0.978, 6.094, 19.718], [4.522, 0.831, 19.72], [2.702, 1.94, 19.868], [6.232, 4.329, 22.289], [2.742, 2.892, 23.813], [9.923, 9.603, 16.343], [2.74, 8.142, 23.814], [0.98, 9.934, 18.284], [2.67, 9.901, 20.186], [6.279, 1.873, 19.862], [7.994, 8.46, 22.004], [9.81, 1.881, 19.993], [6.235, 5.698, 23.767], [9.621, 9.79, 20.019], [4.477, 0.48, 21.801], [2.686, 9.689, 16.538], [6.24, 9.571, 22.285], [6.232, 2.89, 23.813], [1.204, 7.369, 17.963], [4.49, 8.456, 21.996], [6.354, 9.868, 20.173], [4.484, 1.74, 23.382], [2.792, 3.473, 18.324], [4.486, 3.204, 21.988], [6.333, 7.113, 19.521], [7.989, 6.989, 23.39], [0.992, 8.46, 21.994], [0.994, 5.737, 21.801], [7.982, 3.21, 21.994], [1.03, 0.814, 19.755], [0.992, 6.993, 23.384], [2.741, 9.578, 22.287], [4.494, 5.733, 21.804], [4.691, 5.736, 16.469], [5.279, 9.493, 16.121], [3.851, 1.603, 15.78], [7.985, 1.743, 23.384], [9.744, 8.14, 23.816], [6.366, 4.537, 20.141], [0.993, 2.154, 17.923], [0.892, 0.464, 16.337], [8.072, 4.675, 18.077], [5.803, 7.981, 13.676], [9.576, 1.484, 15.748], [3.912, 6.55, 14.837], [8.078, 5.797, 16.067], [0.866, 5.798, 16.492], [3.485, 9.066, 14.015], [0.704, 4.75, 18.202], [4.649, 4.759, 18.364], [6.535, 10.286, 12.653], [0.615, 5.581, 13.428], [6.848, 1.439, 16.068], [8.24, 0.331, 16.018], [4.188, 7.281, 17.899], [9.491, 6.91, 16.862], [5.915, 4.083, 16.236], [1.765, 0.574, 14.572], [5.431, 2.492, 14.859], [3.99, 10.346, 15.305], [6.017, 8.518, 17.921], [7.855, 9.977, 14.585], [10.086, 4.534, 15.493]]}, "run_times": ["melt and quench of 2 cells with the learned potential PET-MAD, 64 runs (167 atoms): 2,486 to 5,265 s each on 4 vCPUs (AMD EPYC, Intel Xeon).", "r²SCAN relaxation, 127 runs (167 atoms): 100 to 968 s each on 16 vCPUs (AMD EPYC, Intel Xeon).", "HSE06 single point, 4 runs (167 atoms): 435 to 449 s each on 16 vCPUs (AMD EPYC)."]}